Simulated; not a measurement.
{"formula": "C9H6Br2Cl2N4O2", "space_group": "P-1", "property": "effective masses", "method": {"name": "r²SCAN+rVV10 without spin–orbit coupling or phonons, as the bare bands' conductivity masses, averaged over each edge's carriers at 300 K", "program": "The DFT code and BoltzTraP2 26.3.1"}, "notes": ["A carrier's mass is the harmonic mean over directions.", "The distance to the next band is the least at one k-point, among the states within 0.1 eV of the edge.", "A density-of-states mass gives the effective density of states at 300 K, and can lie under the conductivity mass where a band isn't parabolic.", "Coordinates of k are in the reciprocal axes of the conventional cell."], "caution": "Some of these results are doubtful; see the notes after them.", "structure": {"cell": {"a": 6.832, "b": 8.559, "c": 10.973, "alpha": 99.58, "beta": 99.73, "gamma": 94.57}, "sites": [["C", "2i", -0.0023, 0.1143, 0.3665], ["C", "2i", 0.0861, 0.5393, 0.7594], ["C", "2i", 0.0912, 0.5301, 0.229], ["C", "2i", 0.1443, 0.0271, 0.1847], ["C", "2i", 0.1473, 0.6797, 0.8645], ["C", "2i", 0.1528, 0.4398, 0.1152], ["C", "2i", 0.1497, 0.1316, 0.2995], ["C", "2i", 0.1602, 0.0019, 0.6827], ["C", "2i", 0.1665, 0.0991, 0.8008], ["H", "2i", 0.0067, 0.2264, -0.0124], ["H", "2i", 0.0025, 0.1911, 0.4562], ["H", "2i", 0.2904, 0.9552, 0.0395], ["H", "2i", 0.3198, 0.2883, 0.9344], ["H", "2i", 0.4182, 0.1113, 0.1538], ["H", "2i", 0.4312, 0.2311, 0.8068], ["O", "2i", 0.2953, 0.7755, 0.885], ["O", "2i", 0.3042, 0.4669, 0.0745], ["N", "2i", -0.0013, 0.6811, 0.9358], ["N", "2i", 0.0141, 0.0826, 0.8626], ["N", "2i", 0.2933, 0.035, 0.1192], ["N", "2i", 0.3228, 0.2085, 0.8554], ["Br", "2i", 0.2312, 0.4816, 0.6352], ["Br", "2i", 0.2504, 0.7012, 0.3324], ["Cl", "2i", 0.3507, 0.0286, 0.5998], ["Cl", "2i", 0.3492, 0.2777, 0.3545]], "relaxed_in": "r²SCAN+rVV10", "starting_structure": "a measured one from the Crystallography Open Database"}, "values": {"electron_mass_mₑ": 4.7, "electron_masses_by_direction_mₑ": {"at 29° from the normal to the bc plane": 3.4, "at 8° from [10−1]": 4.7, "at 14° from the normal to the ac plane": 7.1}, "electron_density_of_states_mass_mₑ": 3.6, "effective_density_of_conduction_states_at_300_K_per_cm3": 1.7e+20, "conduction_bottom_at": "zone-boundary point k = (0, 0.5, −0.5)", "distance_to_the_next_conduction_band_eV": 0.13, "hole_mass_mₑ": 3.8, "hole_masses_by_direction_mₑ": {"at 20° from a": 2.1, "at 19° from the normal to the ab plane": 4.4, "at 14° from the normal to the ac plane": 12}, "hole_density_of_states_mass_mₑ": 3.7, "effective_density_of_valence_states_at_300_K_per_cm3": 1.8e+20, "valence_top_at": "zone-boundary point k = (0.5, 0.5, −0.5)", "distance_to_the_next_valence_band_eV": 0.01}, "ground_state": {"method": "r²SCAN+rVV10", "program": "dft", "energy_above_hull_meV_per_atom": 217, "magnetic_order": "none"}, "notes_on_the_results": {"notes": ["The gap of these bands, 0.95 eV, is well under HSE06's with spin–orbit coupling, 1.67, so their edges may be other states than the real ones, or have other shapes.", "The remaining notes are on the crystal's structure and ground state.", "In our tests on crystals of molecules, so narrow a gap in r²SCAN+rVV10 was typically 25 to 40% narrower than HSE06's, which may itself be too narrow."], "on_the_method": {"known_error": "We have no test on crystals of molecules or on bands as narrow as its electrons' and holes', whose masses depend strongly on the functional, and whose real carriers often hop as small polarons."}}, "run_times": {"this_property": ["r²SCAN+rVV10 single point with band energies, 5 runs (50 atoms, 45 k-points): from 27 s (bands at 20 k-points) to 91 s (bands at 320 k-points) on 16 vCPUs (Intel Xeon), summing to 5.1 min.", "BoltzTraP2, band interpolation and Boltzmann transport (50 atoms, 4 bands, 326 irreducible k-points): 3 s on 4 vCPUs (AMD EPYC).", "Together these used 82 vCPU-minutes."]}}